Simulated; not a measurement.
{"formula": "LaYZnGa", "space_group": "F-43m", "property": "optical response and colour of a metal", "method": {"name": "r²SCAN", "program": "dft", "known_error": "In our tests on 21 metals, its reflectance near 633 nm missed the measured one by 4 percentage points in the median, but by 19 to 28 in copper, TiN and AuAl₂, and in an earlier test by 38 in VN."}, "notes": ["The spectrum is that of independent particles, without local fields or spin–orbit coupling. The free electrons' damping isn't calculated, but taken as 0.1 eV. The transitions between bands are smeared by 0.1 eV, and their lifetimes, which would smooth peaks and dips, are left out.", "A reflectance is a flat surface's at normal incidence, and the colour is that of its mirror reflection in daylight. They and ε are means over polarisations. The film is free-standing and has that mean ε, and the sunlight is AM1.5G. The sphere is far smaller than the wavelength, and a value for a range is a mean over photon energy. The dip is the lowest clear local minimum from 390 to 750 nm, and its place is only rough.", "r²SCAN misplaces the f levels of La, so the transitions from or to them are unreliable.", "The lowest plasmon is taken as the first energy at which ε₁ rises through zero with an ε₂ under 2, or under 5 if that zero is sharp. The strongest peak of energy loss can lie far higher. Over 8 eV ε₁ often grazes zero, so the plasmon can be many eV wide, and another zero could have counted. Its energy hasn't been tested against measurement."], "structure": {"cell": {"a": 7.347}, "sites": [["La", "4a", 0, 0, 0], ["Y", "4b", 0.5, 0.5, 0.5], ["Zn", "4c", 0.25, 0.25, 0.25], ["Ga", "4d", 0.75, 0.75, 0.75]], "relaxed_in": "r²SCAN", "starting_structure": "a calculated one from the Alexandria database"}, "values": {"unscreened_plasma_energy_of_free_electrons_eV": 3.47, "lowest_plasmon_eV": 12.57, "interband_onset_eV": null, "reflectance_percent": {"450 nm": 63, "550 nm": 58, "633 nm": 55, "650 nm": 56}, "permittivity_at_633_nm": {"ε1": 1.3, "ε2": 24}, "dip_in_reflectance": {"wavelength_nm": 630, "reflectance_percent": 55}, "interband_ε2": {"0.5 eV": 31, "0.75 eV": 28, "1 eV": 21, "1.25 eV": 24, "1.5 eV": 38, "2 eV": 24, "3 eV": 12, "5 eV": 5.9}, "colour_CIELAB": {"L*": 80, "a*": 1, "b*": -4, "C*": 4}, "sunlight_absorbed_by_an_opaque_piece_percent": 42, "daylight_through_a_10_nm_film_percent": 19, "absorption_of_a_small_sphere_in_water_um2_per_um3": {"400 to 700 nm": 14, "700 to 1350 nm": 4.0}, "mean_interband_ε2_from_800_to_2500_nm": 30}, "ground_state": {"method": "r²SCAN", "program": "dft", "energy_above_hull_meV_per_atom": 48, "magnetic_order": "none"}, "notes_on_the_results": {"notes": ["The mean ε₁ first rises through zero at 0.43 eV, but with an ε₂ of 28 that is too damped to count as a plasmon. The lowest zero that is sharp, or has little loss, is the plasmon at 12.57 eV.", "Up to 8 eV, the mean ε₂ of the transitions between bands has local peaks of 45 at 0.6 eV, 39 at 1.5 eV and 8.8 at 6.0 eV. It is already over 1 at 0.3 eV, the lowest energy that is looked at, so no onset is given. A clear window, in which it stays under 1 just above the plasmon, is looked for only where the plasmon lies under 5 eV.", "The absorption of a small sphere of it in water has no strong, clear peak between 0.5 and 5 eV, but rises to 84 μm² per μm³ by 5 eV. The sphere's plasmon needs ε₁ near −3.5 and a small ε₂."]}, "run_times": {"this_property": ["r²SCAN single point with independent-particle optics (4 atoms, 9×9×9 k-mesh, 71 bands, k·p interpolation between the k-points): 36 s on 4 vCPUs (AMD EPYC)."]}}